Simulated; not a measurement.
{"formula": "ZrW2O8", "space_group": "P2_13", "property": "infrared spectrum", "method": {"name": "r²SCAN, from the harmonic vibrations at Γ and the Born charges", "program": "dft", "known_error": "In our tests of r²SCAN on 200 measured infrared and Raman lines of 41 crystals, half of the frequencies were within 1.6% and nine in ten within 7%, soft ones worst, but no intensity was compared with a measurement."}, "notes": ["By symmetry, the optical modes are 11A + 11E, seen in Raman spectra alone; and 32T, seen in both Raman and infrared spectra.", "The values leave out spin–orbit coupling.", "The remaining notes are on the crystal's structure and ground state.", "In a wide-gap oxide of Ti, V, Nb, Ta, Mo or W, the gap in r²SCAN is typically 0 to 15% below the measured edge of absorption, by our tests."], "caution": "The crystal's structure or ground state is in some doubt; see the notes after the results.", "values": {"infrared_active_lines": 32, "strongest_line_cm-1": 733, "its_intensity_km_per_mol": 5297, "total_intensity_km_per_mol": 14795, "highest_polar_longitudinal_frequency_cm-1": 1036, "lines": [{"frequency_cm-1": 39, "symmetry": "T", "relative_intensity": 0, "raman_active": true, "kinetic_energy": "W 56%, O 28%, Zr 16%", "motion": "shifts WO₄ groups"}, {"frequency_cm-1": 191, "symmetry": "T", "relative_intensity": 10, "raman_active": true, "kinetic_energy": "O 54%, Zr 29%, W 17%"}, {"frequency_cm-1": 260, "symmetry": "T", "relative_intensity": 13, "raman_active": true, "kinetic_energy": "O 50%, Zr 45%"}, {"frequency_cm-1": 359, "symmetry": "T", "relative_intensity": 11, "raman_active": true, "kinetic_energy": "O 89%", "motion": "bends WO₄ groups"}, {"frequency_cm-1": 733, "symmetry": "T", "relative_intensity": 100, "raman_active": true, "kinetic_energy": "O 89%", "motion": "stretches W–O antisymmetrically"}, {"frequency_cm-1": 754, "symmetry": "T", "relative_intensity": 46, "raman_active": true, "kinetic_energy": "O 88%", "motion": "stretches W–O antisymmetrically"}, {"frequency_cm-1": 795, "symmetry": "T", "relative_intensity": 42, "raman_active": true, "kinetic_energy": "O 90%", "motion": "stretches W–O antisymmetrically"}, {"frequency_cm-1": 870, "symmetry": "T", "relative_intensity": 11, "raman_active": true, "kinetic_energy": "O 91%", "motion": "stretches W–O"}, {"frequency_cm-1": 908, "symmetry": "T", "relative_intensity": 14, "raman_active": true, "kinetic_energy": "O 92%", "motion": "stretches W–O antisymmetrically"}, {"frequency_cm-1": 1036, "symmetry": "T", "relative_intensity": 0, "raman_active": true, "kinetic_energy": "O 97%", "motion": "stretches W–O"}], "all_absorbing_lines_cm-1": [39, 62, 68, 74, 92, 101, 130, 162, 174, 180, 191, 229, 239, 260, 290, 299, 300, 305, 318, 333, 339, 359, 383, 391, 733, 754, 795, 870, 908, 1002, 1017, 1036], "their_relative_intensities": [0, 0, 0, 0, 1, 0, 0, 0, 1, 2, 10, 0, 9, 13, 5, 1, 1, 1, 3, 1, 0, 11, 1, 4, 100, 46, 42, 11, 14, 2, 0, 0]}, "structure": {"cell": {"a": 9.209}, "sites": [["Zr", "4a", 0.2516, 0.2516, 0.2516], ["W", "4a", 0.5913, 0.5913, 0.5913], ["W", "4a", 0.8497, 0.8497, 0.8497], ["O", "4a", 0.484, 0.484, 0.484], ["O", "4a", 0.7409, 0.7409, 0.7409], ["O", "12b", 0.036, 0.8064, 0.8166], ["O", "12b", 0.0441, 0.3035, 0.188]], "relaxed_in": "r²SCAN", "starting_structure": "a measured one from the Crystallography Open Database"}, "measured": ["The measured highest Raman-active phonon that isn't an LO mode is 1030 cm⁻¹, at 298 K, by Raman scattering (Weck et al., 2017).", "A measured frequency includes anharmonicity, which a harmonic one leaves out, and a mode that the measurement doesn't see can lie higher."], "ground_state": {"method": "r²SCAN", "program": "dft", "energy_above_hull_meV_per_atom": 47, "magnetic_order": "none"}, "notes_on_the_results": {"notes": ["The Born charges, as means over directions and each element's atoms, are 7.20 for Zr, 4.85 for W and −2.11 for O. A flat surface's strongest phonon polariton, at which the permittivity is −1, lies at 942 cm⁻¹.", "The lines are at their harmonic, transverse frequencies. Stability away from Γ wasn't calculated. Only some are described one by one, mostly the strongest. Intensities are areas, averaged over directions and for a mole of the formula as it's written. A relative one has the largest as 100. Only the main shares of the kinetic energy are given. A line with no motion named may still stretch bonds.", "The remaining notes are on the crystal's structure and ground state.", "Another structure of this formula, one built by analogy with a form of ZrMo₂O₈, in space group C2/m, lies 5 meV per atom below the crystal."]}, "run_times": {"this_property": ["r²SCAN DFPT Γ-point phonons, permittivity and Born charges with their ground state (44 atoms, 3×3×3 k-mesh): 56 min on 16 vCPUs (Intel Xeon)."]}}